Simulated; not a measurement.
{"formula": "BaCaMgSbP", "space_group": "Cmc2_1", "property": "Bader charges", "method": {"name": "r²SCAN+rVV10, with Bader's analysis of the density", "program": "our DFT code", "known_error": "In our tests on over 100 crystals, our DFT code's and VASP's mean charges of an element differed by 0.01 e in the median, and by about 0.3 e at most, in perchlorates, where our DFT code's match a calculation with all the electrons."}, "notes": ["A Bader charge is not an oxidation state: in a salt it's usually smaller, and in an alloy it also counts how the atoms share the space.", "Our own script averages the atoms' charges, and gives any maximum of the density on a bond between two like atoms of a non-metal or metalloid to those atoms.", "The values leave out spin–orbit coupling.", "The remaining notes are on the crystal's structure and ground state.", "Without spin–orbit coupling, a narrow gap in r²SCAN+rVV10 of a compound of Sb, Te, Hg or Tl can be too wide as well as too narrow."], "structure": {"cell": {"a": 4.514, "b": 17.364, "c": 7.668}, "sites": [["Ba", "4a", 0, 0.2166, 0], ["Ca", "4a", 0, 0.0333, 0.3654], ["Mg", "4a", 0, 0.4073, 0.1951], ["Sb", "4a", 0, 0.4344, 0.5741], ["P", "4a", 0, 0.1574, 0.6087]], "relaxed_in": "r²SCAN+rVV10", "starting_structure": "a calculated one from the Open Quantum Materials Database"}, "values": {"mean_charges_e": {"Ba": 1.32, "Ca": 1.4, "Mg": 1.55, "Sb": -2.12, "P": -2.15}, "mean_basin_volumes_Å3": {"Ba": 30.6, "Ca": 15.2, "Mg": 7.4, "Sb": 52.5, "P": 44.6}}, "ground_state": {"method": "r²SCAN+rVV10", "program": "our DFT code", "energy_above_hull_meV_per_atom": 21, "magnetic_order": "none"}, "run_times": {"this_property": ["Our DFT code, r²SCAN+rVV10 single point with Bader charges (10 atoms, 160 k-points): 28 s on 4 vCPUs (AMD EPYC)."]}}